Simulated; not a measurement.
{"formula": "CeSiO4", "space_group": "I4_1/amd", "property": "band gap under pressure", "method": {"name": "r²SCAN, from cells of slightly less and more volume with the shape and atoms relaxed, at 0 K", "program": "dft", "known_error": "In our tests of r²SCAN on nine mostly stiff crystals without moments, the gap's dE/d ln V was on average 1.0 eV from the measured one and its dE/dP 7 meV per GPa, though a soft crystal's error per GPa can be many times that."}, "notes": ["The remaining notes are on the crystal's structure and ground state.", "The gap in r²SCAN is typically 20 to 30% too narrow, by our tests."], "caution": "Some of these results are doubtful; see the notes after them.", "structure": {"origin_choice": 2, "cell": {"a": 6.996, "c": 6.234}, "sites": [["Ce", "4a", 0, 0.75, 0.125], ["Si", "4b", 0, 0.25, 0.375], ["O", "16h", 0, 0.0712, 0.2066]], "relaxed_in": "r²SCAN", "starting_structure": "a measured one from the Crystallography Open Database"}, "values": {"gap_slope_with_pressure_meV_per_GPa": null, "gap_slope_with_log_volume_eV": null, "least_direct_gap_slope_with_log_volume_eV": -4.66, "hydrostatic_bulk_modulus_GPa": 163}, "measured": ["The measured bulk modulus is 171 GPa, by high-pressure x-ray diffraction, on a powder (Strzelecki et al., The Journal of Physical Chemistry C, 2023).", "A bulk modulus that is fitted to volumes under pressure depends on how fast the fit lets it rise with pressure, and can be off by several per cent. At room temperature it also tends to lie below its value at 0 K.", "Measured: bulk modulus 171 GPa (zircon, powder, 300 K, high-pressure synchrotron XRD)."], "ground_state": {"method": "r²SCAN", "program": "dft", "energy_above_hull_meV_per_atom": 22, "band_gap_eV": 1.85, "magnetic_order": "none"}, "notes_on_the_results": {"notes": ["With 2% less and more volume (steps of 0.02 in ln V), and the shape and atoms relaxed, the pressure changes by +3.47 and −3.06 GPa, which is a bulk modulus of 163 GPa. Each 1% of volume changes a by 0.42% and c by 0.15%.", "The r²SCAN gap changes by +79 meV when squeezed and by −100 meV when stretched. Those make no single slope, as the top of the valence bands moves to another k-point when squeezed. The squeezed side alone gives a dE/d ln V of −3.97 eV and the stretched side −5.02, and neither counts as a result.", "The least direct gap changes by +97 meV when squeezed and by −89 meV when stretched, so its dE/d ln V is −4.66 eV and its dE/dP is 28.5 meV per GPa."]}, "run_times": {"this_property": ["r²SCAN relaxation in a fixed cell, 3 runs (12 atoms, 256 k-points): from 41 s (1 step) to 51 s (3 steps) on 4 vCPUs (Intel Xeon), summing to 2.3 min.", "r²SCAN relaxation in a fixed cell, 2 runs (12 atoms, 256 k-points): 10 s (2 steps) and 13 s (3 steps) on 16 vCPUs (AMD EPYC).", "r²SCAN single point with band energies, 3 runs (12 atoms, 4×4×4 k-mesh): from 13 s to 13 s (both of those: bands at 40 k-points) on 4 vCPUs (AMD EPYC), summing to 39 s.", "Together these used 18 vCPU-minutes."]}}